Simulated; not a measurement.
{"formula": "MnAsO4", "space_group": "P2_1/c", "property": "band gap and magnetic moments under pressure", "method": {"name": "r²SCAN+U (U = 1.7 eV on Mn), from cells of slightly less and more volume with the shape and atoms relaxed, at 0 K", "program": "dft", "known_error": "In our tests of r²SCAN on nine mostly stiff crystals without moments, the gap's dE/d ln V was on average 1.0 eV from the measured one and its dE/dP 7 meV per GPa, though a soft crystal's error per GPa can be many times that, and those tests say nothing of a magnet's slopes."}, "notes": ["The remaining notes are on the crystal's structure and ground state.", "In our tests on oxides, the gap in r²SCAN with a U missed measured ones by 0.5 eV on average, and was about as often too wide as too narrow.", "r²SCAN+U can choose the wrong magnetic order, or give one to a crystal that really has none."], "caution": "Some of these results are doubtful; see the notes after them.", "values": {"gap_slope_with_pressure_meV_per_GPa": -6.2, "gap_slope_with_log_volume_eV": 0.39, "least_direct_gap_slope_with_log_volume_eV": 1.33, "log_moment_slope_with_log_volume": 0.12, "hydrostatic_bulk_modulus_GPa": 63.1}, "structure": {"cell": {"a": 4.806, "b": 8.964, "c": 7.993, "beta": 122.96}, "sites": [["Mn", "2a", 0, 0, 0], ["Mn", "2d", 0.5, 0, 0.5], ["As", "4e", 0.1825, 0.18, 0.7186], ["O", "4e", 0.1438, 0.1303, 0.2273], ["O", "4e", 0.1734, 0.6238, 0.9871], ["O", "4e", 0.2458, 0.1225, 0.9367], ["O", "4e", 0.4871, 0.6209, 0.7858]], "relaxed_in": "r²SCAN+U (U = 1.7 eV on Mn)", "starting_structure": "a measured one from the Crystallography Open Database"}, "ground_state": {"method": "r²SCAN+U", "program": "dft", "energy_above_hull_meV_per_atom": 0, "band_gap_eV": 1.38, "magnetic_order": "ferromagnetic"}, "notes_on_the_results": {"notes": ["With 2% less and more volume (steps of 0.02 in ln V), and the shape and atoms relaxed, in the same magnetic order, the pressure changes by +1.35 and −1.17 GPa, which is a bulk modulus of 63.1 GPa. Each 1% of volume changes a by 0.36%, b by 0.09% and c by 0.25%, and the angles too.", "The r²SCAN+U gap changes by −5 meV when squeezed and by +11 meV when stretched, so dE/d ln V is 0.39 eV and dE/dP is −6.2 meV per GPa. The two sides differ, so that slope is rough.", "The least direct gap changes by −24 meV when squeezed and by +29 meV when stretched, so its dE/d ln V is 1.33 eV and its dE/dP is −21.0 meV per GPa.", "The integral of the spin density's size, which is 0.70 μB per atom, changes by −0.25% when squeezed and by +0.24% when stretched, so d ln m/d ln V is 0.12. The net moment doesn't change.", "A slope of under 1 eV in the volume is within the method's error, so even its sign is unsure."]}, "run_times": {"this_property": ["r²SCAN+U relaxation in a fixed cell, 9 runs (24 atoms, 144 k-points, spin-polarised): from 47 s (2 steps) to 89 s (5 steps) on 16 vCPUs (AMD EPYC), summing to 9.8 min.", "r²SCAN+U single point with band energies, 3 runs (24 atoms, 144 k-points, bands at 59 k-points, spin-polarised): 32 to 40 s each on 16 vCPUs (AMD EPYC), summing to 1.8 min.", "Together these used 3.1 vCPU-hours."]}}